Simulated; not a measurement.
{"formula": "CaLaH5", "space_group": "I4_1md", "property": "spin–orbit splittings at the band edges", "method": {"name": "r²SCAN with spin–orbit coupling", "program": "dft", "known_error": "In our tests on 11 semiconductors with no atom heavier than tellurium, r²SCAN's split-off energies were typically 5% under the measured ones (in Carrier and Wei, arXiv:cond-mat/0403409), while its gaps are usually too narrow, and its spin splittings have had only one test against measurement (Sakano et al., arXiv:1205.3005)."}, "notes": ["The bands, and so the gap, were made self-consistent with spin–orbit coupling, with no atom moved.", "The remaining notes are on the crystal's structure and ground state.", "The gap in r²SCAN is typically 20 to 30% too narrow, by our tests."], "values": {"r²SCAN_gap_without_the_coupling_eV": 1.31, "r²SCAN_gap_with_the_coupling_eV": 1.31, "valence_top_at": "Γ", "conduction_bottom_at": "Γ", "valence_spin_splitting_meV": 0, "valence_spin_splitting_coefficient_α_eV_Å": "under 0.05", "conduction_spin_splitting_meV": 0, "conduction_spin_splitting_coefficient_α_eV_Å": "under 0.05"}, "structure": {"cell": {"a": 5.532, "c": 10.886}, "sites": [["Ca", "4a", 0, 0, 0], ["La", "4a", 0, 0, 0.4722], ["H", "4a", 0, 0, 0.2475], ["H", "16c", 0.2201, 0.2465, 0.8618]], "relaxed_in": "r²SCAN", "starting_structure": "a calculated one, made by putting other elements into a structure from the Materials Project or the Crystallography Open Database and relaxing it with the learned potential PET-OMat"}, "ground_state": {"method": "r²SCAN", "program": "dft", "energy_above_hull_meV_per_atom": 24, "magnetic_order": "none"}, "notes_on_the_results": {"notes": ["Without the coupling, neither edge is a threefold level that lies clear of the other bands, so no split-off energy is given.", "Spins at the valence edge: the band's two branches lie within 1 meV of each other. Near Γ they have no splitting that is linear in k, or one with a coefficient under 0.05 eV Å. The fit gives about 0.005, which is too small to be resolved here.", "Spins at the conduction edge: the band's two branches lie within 1 meV of each other. Near Γ they have no splitting that is linear in k, or one with a coefficient under 0.05 eV Å. The fit gives about 0.008, which is too small to be resolved here."]}, "run_times": {"this_property": ["r²SCAN+SOC single point with band energies (14 atoms, 75 k-points, with a search for the band edges over many further k-points): 25 s on 16 vCPUs (Intel Xeon)."]}}